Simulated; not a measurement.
{"formula": "Ra2NiTe3O12", "space_group": "R-3m", "property": "electric field gradients and quadrupole couplings", "method": {"name": "r²SCAN+U (U = 2.4 eV on Ni)", "program": "our DFT code", "known_error": "In our tests on 74 crystals, none a known magnet or with a U, 83 quadrupole couplings lay typically 10% from the measured ones, but small ones can be far off, and in four salts with nearly degenerate d orbitals Fe's Mössbauer splittings were mostly 1.6 to 3 times too large."}, "notes": ["The gradients are for atoms at rest. Vzz is the tensor's principal value of largest size. A coupling is the size of eQVzz/h, for the isotope's tabulated quadrupole moment Q (Stone, IAEA, INDC(NDS)-0833, 2021). A site's number counts its element's sites in the structure's order.", "Spin–orbit coupling is left out, which can move the gradients at and beside Te. In our tests it moved some heavy elements' by next to nothing, and Bi's in Bi₂Se₃ by over half.", "The gradient at Ni is less sure than the known error says. In our repeats of gradients over 0.3 × 10²¹ V/m² that passed our other checks, our DFT code's and VASP's sizes differed by over a quarter at 17 of 48 sites of Ni and 12 of 44 of Ir, against 4% of all others.", "We haven't compared a gradient at Ra with measurement, so the known error doesn't cover it.", "The gradients are those of the magnetic state, whose order, uneven filling of the orbitals or slight distortion can give a site a gradient or an asymmetry that the structure's symmetry forbids. Where it makes a site's atoms differ, the largest is given. An NQR line leaves out the hyperfine field of that order, which would split it.", "The remaining notes are on the crystal's structure and ground state.", "Nearly all the compounds of Ra from which the hull is built are copies of like elements' compounds, so a missing competing phase is likelier than usual.", "In our tests on oxides of divalent Mn or Ni, the gap in r²SCAN with a U was mostly too narrow, by up to 1.8 eV.", "r²SCAN+U can choose the wrong magnetic order, or give one to a crystal that really has none."], "caution": "The crystal's structure or ground state is in some doubt; see the notes after the results.", "values": {"sites": {"Ra": {"Vzz_1e21_V_per_m2": 3.37, "asymmetry": 0.0}, "Ni": {"Vzz_1e21_V_per_m2": 1.06, "asymmetry": 0.01, "isotope": "61Ni", "quadrupole_coupling_size_MHz": 4.16, "highest_NQR_line_MHz": 2.08}, "Te": {"Vzz_1e21_V_per_m2": -28.8, "asymmetry": 0.06}, "O1": {"Vzz_1e21_V_per_m2": 12.0, "asymmetry": 0.67, "Vzz_axis": "at right angles to c", "isotope": "17O", "quadrupole_coupling_size_MHz": 7.44, "highest_NQR_line_MHz": 2.08}, "O2": {"Vzz_1e21_V_per_m2": 14.0, "asymmetry": 0.31, "Vzz_axis": "towards a neighbouring Te", "isotope": "17O", "quadrupole_coupling_size_MHz": 8.68, "highest_NQR_line_MHz": 2.56}}}, "structure": {"cell": {"a": 7.281, "c": 17.09}, "sites": [["Ra", "6c", 0, 0, 0.3655], ["Ni", "3a", 0, 0, 0], ["Te", "9d", 0.5, 0, 0.5], ["O", "18h", 0.1325, 0.8675, 0.1888], ["O", "18h", 0.1405, 0.8595, 0.9402]], "relaxed_in": "r²SCAN+U (U = 2.4 eV on Ni)", "starting_structure": "a guess, made by putting other elements into another crystal's structure, with its cell estimated from like compounds, by learned potentials and a fit to DFT's volumes"}, "ground_state": {"method": "r²SCAN+U", "program": "our DFT code", "energy_above_hull_meV_per_atom": 17, "magnetic_order": "antiferromagnetic", "kind_of_order_is_decided_in_this_method": false}, "notes_on_the_results": {"notes": ["By Löwdin's projections, O1's p orbital along the axis of Vzz holds 1.48 electrons, and the two across it 1.80 each on average; O2's p orbital along the axis of Vzz holds 1.45 electrons, and the two across it 1.82 each on average. These counts move charge from anions to cations, so they compare only between sites with like neighbours, and to about 0.03 electron. In our tests such counts followed large changes of a gradient, but not always those of about 10%.", "The remaining notes are on the crystal's structure and ground state.", "The magnetic order is undecided, since the lowest states are too close to rank with confidence. The spins lie 7.1 Å or more apart and hardly couple, so they would be paramagnetic at all but the lowest temperatures.", "The gap depends on the order: in r²SCAN+U and on the same k-points, another state, with a net moment of 2.0 μB per formula unit, has a gap that is 0.10 eV narrower."]}, "run_times": {"this_property": ["Our DFT code, r²SCAN+U single point with electric field gradients (36 atoms, 108 k-points, spin-polarised): 46 s on 16 vCPUs (AMD EPYC).", "Our DFT code, r²SCAN+U single point (36 atoms, 108 k-points, spin-polarised): 3.6 min on 16 vCPUs (Intel Xeon).", "Together these used 70 vCPU-minutes."]}}